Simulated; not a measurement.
{"formula": "CuHg2AlTe4", "space_group": "Pmn2_1", "property": "point defect", "of": {"defect": "La on Hg's site"}, "method": {"name": "DD-RSH-CAM supercell at one k-point, with the atoms held where r²SCAN+rVV10 left them after a search in PBEsol, and corrected for its size", "program": "VASP 6.6.1, with our DFT code for the band gap and the permittivities, our DFT code for the step to the valence-band top, and pydefect 0.10.1 for the correction", "known_error": "Seventeen donors' levels were 0.19 eV from measured ones on average, but the six deeper than 0.1 eV were 0.4 off and the worst 1.7. Any check of this hybrid's levels against measurement, here or in the notes, used r²SCAN's step from the supercell's highest filled level to the valence-band top. None was repeated with the hybrid's own step, which is used here. That step is calculated in our DFT code, and is taken to be the same in VASP. At its one k-point the perfect supercell has relaxed to a structure that differs by 0.06 Å (root mean square) from the crystal's own cell. The band edges are that cell's, and the supercell's may differ, so the levels' places in the gap are less sure."}, "notes": ["Those differ slightly, which adds to the error of any difference between the runs, and can by itself fail a check.", "Where La has a partly filled d or f shell, its levels are less sure, since its structures and spins come from semilocal functionals, and a hybrid too can misplace such a shell.", "The remaining notes are on the crystal's structure and ground state.", "The ground state's two gaps alone don't show whether spin–orbit coupling has inverted the bands.", "r²SCAN+rVV10 puts Cu's and Ag's filled d levels too high, so such a compound's gap is typically 0.6 to 1.1 eV too narrow, and can close.", "With spin–orbit coupling a gap in r²SCAN+rVV10 is usually too narrow, unless the bands are inverted, so it needn't be nearer the real one than the gap without."], "caution": "Some of these results are doubtful; see the notes after them.", "values": {"host_band_gap_eV": 1.32, "stable_charges": [1, -1], "transition_levels": [{"charges": "+1/-1", "above_valence_band_eV": 1.02, "below_conduction_band_eV": 0.3}]}, "structure": {"cell": {"a": 8.758, "b": 7.67, "c": 7.291}, "sites": [["Cu", "2a", 0, 0.1577, 0], ["Hg", "4b", 0.2475, 0.3282, 0.4918], ["Al", "2a", 0, 0.8324, 0.4999], ["Te", "2a", 0, 0.1446, 0.6475], ["Te", "2a", 0, 0.8524, 0.1398], ["Te", "4b", 0.244, 0.3191, 0.1053]], "relaxed_in": "r²SCAN+rVV10", "starting_structure": "a calculated one from the Alexandria database"}, "ground_state": {"method": "r²SCAN+rVV10", "program": "our DFT code", "energy_above_hull_meV_per_atom": 7, "magnetic_order": "none"}, "notes_on_the_results": {"notes": ["Charges from +1 to −1 were calculated, in a supercell of 48 atoms whose images lie 10.6 Å apart. There, at one mean-value k-point, away from Γ, VASP relaxed 13 defect structures with PBEsol, and then, with r²SCAN+rVV10, the best at each charge that the defect held. A relaxation stops, often at its first step in the second functional, once it is predicted to gain under 4 meV more in the first or 8 meV in the second, and that gain is counted. One that runs out of steps may have up to 50 meV left. The size correction (after Kumagai and Oba) uses a static permittivity of 13.6 to 15.5 by axis, from our DFT code's perturbation theory with r²SCAN. That functional gives this crystal a direct gap of only 0.54 eV, so the permittivity is a rough one, from a coarse k-mesh that avoids the points of high symmetry.", "VASP then ran DD-RSH-CAM on three of the defect's structures and on the perfect cell, with the atoms held. Those are the states that were stable in r²SCAN or might become so, with any other spin that lay lowest in PBEsol but that neither of the two could hold, and the hybrid hasn't tested any other charge. The valence-band top is the perfect cell's highest level, moved by DD-RSH-CAM's own step from its k-point to the true top, and the gap of 1.3 eV is DD-RSH-CAM's by our DFT code. These values leave out spin–orbit coupling, which narrows the ground state's gap by 0.19 eV. The step from the perfect cell's highest filled level to the valence-band top is 0.23 eV, by two DD-RSH-CAM runs in our DFT code on r²SCAN+rVV10's structures: the perfect supercell at its one k-point, and the crystal's own cell on a k-mesh. Having only one k-point shifts that level, usually downwards through the exact exchange, and counting the step from it cancels that error. DD-RSH-CAM's share of exact exchange falls from 100% at short range to 9% at long range, which is the inverse of the crystal's electronic permittivity, and is half way between at 0.4 Å. In our tests DD-RSH-CAM gives Cu₂O its measured gap, but makes those of CuCl, CuBr and CuI 0.5 to 0.8 eV too wide.", "As the Fermi level rises through the gap, the defect's charge goes from +1 to −1. (+1/−1) lies 1.02 eV above the valence-band top and 0.30 eV below the conduction-band bottom. It takes more than one electron at once (negative U), and there the charge 0 lies 0.30 eV higher by a hydrogen-like estimate.", "Counting from the valence-band top, the study from r²SCAN+rVV10's energies, in HSE06's gap of 1.0 eV, has (+1/−1) at 0.79 eV. That puts (+1/−1) 0.22 eV below HSE06's conduction-band bottom.", "At a charge of +1, it has 6 Te at 3.06 to 3.49 Å, 2 Cu at 3.07 to 3.38 Å and 2 Al at 3.35 to 3.71 Å, where Hg had 4 Te at 2.82 Å (of which 1 Te is now 4.46 Å away), and lies 2.1 Å off the site. At a charge of −1, it has 5 Te at 3.09 to 3.75 Å, 1 Hg at 3.13 Å, 2 Cu at 3.27 to 3.57 Å and 1 Al at 3.49 Å, where Hg had 4 Te at 2.82 Å (of which 1 Te is now 3.94 Å away), and lies 1.5 Å off the site, and one Hg atom has moved 1.9 Å towards the defect's site.", "At a charge of +1 it has moved so far that it is really an interstitial beside a vacancy. This La has its usual valence at a charge of +1, so at −1 the last electrons may be trapped on the host's atoms beside it. Only the nearest neighbours are listed, so longer bonds may be left out."]}, "run_times": {"this_property": ["Our DFT code, r²SCAN DFPT permittivity and Born charges with their ground state (16 atoms, 96 k-points, further k-points of its own for the field's response): 2.9 min on 16 vCPUs (AMD EPYC).", "Our DFT code, RPA@r²SCAN dielectric matrix at one q-point with its ground state (16 atoms, 2 k-points, 2,043 empty bands, 150 eV screening cutoff): 53 s on 16 vCPUs (AMD EPYC).", "Our DFT code, DD-RSH-CAM single point (16 atoms, 36 k-points): 4.4 min on 32 vCPUs (Intel Xeon).", "Our DFT code, DD-RSH-CAM's screened stand-in single point with band energies (16 atoms, 36 k-points, bands at 1 k-point): 3.9 min on 32 vCPUs (Intel Xeon).", "Our DFT code, r²SCAN single point, 2 runs (16 atoms): 10 s (24 k-points) and 51 s (96 k-points) on 4 vCPUs.", "Our DFT code, r²SCAN single point with band energies, 2 runs (16 atoms): 12 s (54 k-points, bands at 4 k-points) and 19 s (48 k-points, bands at 74 k-points) on 16 vCPUs (Intel Xeon).", "Our DFT code, r²SCAN single point with band energies (16 atoms, 48 k-points, bands at 4 k-points): 52 s on 4 vCPUs (Intel Xeon Platinum 8488C).", "Our DFT code, HSE06 single point with band energies (16 atoms, 36 k-points, bands at 1 k-point): 3.7 min on 32 vCPUs (Intel Xeon).", "Our DFT code, HSE06 single point (16 atoms, 36 k-points): 1.9 min on 32 vCPUs (Intel Xeon).", "Our DFT code, r²SCAN DFPT permittivity and Born charges with their ground state (16 atoms, 3×3×3 k-mesh): 8.8 min on 16 vCPUs (AMD EPYC).", "Our DFT code, r²SCAN DFPT Γ-point phonons with their ground state (16 atoms, 3×3×3 k-mesh): 1.7 h on 16 vCPUs (AMD EPYC).", "pydefect, finite-size charge corrections, 14 runs: 2 to 3 s each on 4 vCPUs, summing to 31 s.", "Our DFT code, DD-RSH-CAM single point of the perfect supercell for the step to the valence-band top (48 atoms, 1 k-point): 42 s on 16 vCPUs (Intel Xeon).", "Our DFT code, DD-RSH-CAM single point with band edges for the step to the valence-band top (16 atoms, 48 k-points): 85 s on 16 vCPUs (Intel Xeon).", "Its runs, timed or not, include those on the perfect crystal, and the semilocal search for the defect's structures."]}}